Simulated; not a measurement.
{"formula": "HfGeMoO6", "space_group": "P4_2nm", "property": "band gap", "method": {"name": "HSE06, without phonons or spin–orbit coupling", "program": "dft", "known_error": "In our one test on a magnet of a 4d or 5d metal HSE06's gap was about 2 eV wider than the measured one, and in 44 magnetic insulators of 3d metals it missed by 0.7 eV on average."}, "notes": ["Whether the gap is direct is judged in the zone of the magnetic cell, which is twice as large as the crystal's primitive cell and folds its bands.", "An atomic sphere holds only a third to three quarters of a 4d or 5d ion's spin.", "The remaining notes are on the crystal's structure and ground state.", "The gap in r²SCAN+U may be too narrow, but a U on Mo or W can also open a gap in a crystal that is really a metal.", "r²SCAN+U can choose the wrong magnetic order, or give one to a crystal that really has none."], "caution": "Some of these results are doubtful; see the notes after them.", "values": {"band_gap_eV": 1.8, "gap_type": "indirect", "least_direct_gap_eV": 1.85, "band_gap_with_spin_orbit_eV": null, "sizes_of_the_largest_moments_within_atomic_spheres_μB": {"Mo": 1.09}}, "structure": {"cell": {"a": 4.65, "c": 9.259}, "sites": [["Hf", "2a", 0, 0, 0], ["Ge", "2a", 0, 0, 0.3376], ["Mo", "2a", 0, 0, 0.6715], ["O", "4c", 0.1868, 0.1868, 0.4942], ["O", "4c", 0.1936, 0.1936, 0.1813], ["O", "4c", 0.2117, 0.2117, 0.8365]], "relaxed_in": "r²SCAN+U (U = 2.7 eV on Mo)", "starting_structure": "a calculated one from the Alexandria database"}, "ground_state": {"method": "r²SCAN+U", "program": "dft", "energy_above_hull_meV_per_atom": 80, "band_gap_eV": 1.52, "band_gap_with_spin_orbit_eV": 1.52, "magnetic_order": "antiferromagnetic"}, "notes_on_the_results": {"notes": ["HSE06 can hold up moments and open a false gap in a compound of a 4d or 5d metal that is really a metal, as many ruthenates and molybdates are.", "HSE06 with spin–orbit coupling isn't set up here for magnets. The change that the coupling makes in r²SCAN+U would leave a gap of 1.80 eV, but what it does to this partly filled shell there needn't hold in HSE06."]}, "run_times": {"this_property": ["HSE06 single point with band energies, 2 runs (36 atoms, 32 k-points, bands at 6 k-points, spin-polarised): 1.8 to 2.0 min each on 32 vCPUs (AMD EPYC).", "PBEsol+U single point, 2 runs (36 atoms, 9 k-points, spin-polarised): 14 to 18 s each on 4 vCPUs (AMD EPYC).", "PBEsol+U search for the lowest filling of the orbitals (36 atoms, 9 k-points, spin-polarised, light settings): 1.8 min on 4 vCPUs (AMD EPYC).", "Together these used 2.2 vCPU-hours."]}}